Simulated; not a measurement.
{"formula": "TiTa2Nb5", "space_group": "I4/mmm", "property": "optical response and colour of a metal", "method": {"name": "r²SCAN", "program": "dft", "known_error": "In our tests on 21 metals, its reflectance near 633 nm missed the measured one by 4 percentage points in the median, but by 19 to 28 in copper, TiN and AuAl₂, and in an earlier test by 38 in VN."}, "notes": ["The spectrum is that of independent particles, without local fields or spin–orbit coupling. The free electrons' damping isn't calculated, but taken as 0.1 eV. The transitions between bands are smeared by 0.1 eV, and their lifetimes, which would smooth peaks and dips, are left out.", "A reflectance is a flat surface's at normal incidence, and the colour is that of its mirror reflection in daylight. They and ε are means over polarisations. The film is free-standing and has that mean ε, and the sunlight is AM1.5G. The sphere is far smaller than the wavelength, and a value for a range is a mean over photon energy. The dip is the lowest clear local minimum from 390 to 750 nm, and its place is only rough.", "These are the figures of the magnetic order that is given, and can change much with that order. The plasma energy and colour can be far off if the moments are false.", "The lowest plasmon is taken as the first energy at which ε₁ rises through zero with an ε₂ under 2, or under 5 if that zero is sharp. The strongest peak of energy loss can lie far higher. Over 8 eV ε₁ often grazes zero, so the plasmon can be many eV wide, and another zero could have counted. Its energy hasn't been tested against measurement."], "caution": "The crystal's structure or ground state is in some doubt; see the notes after the results.", "values": {"unscreened_plasma_energy_of_free_electrons_eV": 6.69, "least_unscreened_plasma_energy_over_polarisations_eV": 6.15, "polarisation_of_plasmon_and_onset": "across c", "lowest_plasmon_eV": 13.64, "interband_onset_eV": null, "reflectance_percent": {"450 nm": 51, "550 nm": 47, "633 nm": 53, "650 nm": 56}, "permittivity_at_633_nm": {"ε1": -3.7, "ε2": 13}, "dip_in_reflectance": {"wavelength_nm": 560, "reflectance_percent": 47}, "interband_ε2": {"0.5 eV": 101, "0.75 eV": 36, "1 eV": 20, "1.25 eV": 15, "1.5 eV": 13, "2 eV": 12, "3 eV": 18, "5 eV": 19}, "plasmonic_quality_−ε1/ε2_at_633_nm": 0.29, "colour_CIELAB": {"L*": 75, "a*": 4, "b*": -2, "C*": 4}, "sunlight_absorbed_by_an_opaque_piece_percent": 31, "daylight_through_a_10_nm_film_percent": 30, "width_of_hyperbolic_range_eV": 0.0, "absorption_of_a_small_sphere_in_water_um2_per_um3": {"400 to 700 nm": 15, "700 to 1350 nm": 4.0}, "mean_interband_ε2_from_800_to_2500_nm": 30}, "structure": {"cell": {"a": 4.666, "c": 13.186}, "sites": [["Ti", "2a", 0, 0, 0], ["Ta", "4e", 0, 0, 0.2476], ["Nb", "2b", 0, 0, 0.5], ["Nb", "8g", 0, 0.5, 0.1254]], "relaxed_in": "r²SCAN", "starting_structure": "a calculated one from the Alexandria database"}, "ground_state": {"method": "r²SCAN", "program": "dft", "energy_above_hull_meV_per_atom": 30, "magnetic_order": "ferromagnetic"}, "notes_on_the_results": {"notes": ["The free electrons' plasma energy is 6.69 eV (6.9 across c and 6.1 along c). The plasmon is given for light polarised across c, where the crystal conducts best. That polarisation's ε₁ first rises through zero at 2.13 eV, but with an ε₂ of 14 that is too damped to count as a plasmon. The lowest zero that is sharp, or has little loss, is the plasmon at 13.64 eV.", "Up to 8 eV, the mean ε₂ of the transitions between bands has local peaks of 18 at 2.9 eV and 23 at 4.7 eV. For light polarised across c, the ε₂ of the transitions between bands is already over 1 at 0.3 eV, the lowest energy that is looked at, so no onset is given. A clear window, in which it stays under 1 just above the plasmon, is looked for only where the plasmon lies under 5 eV.", "At 633 nm, depending on the polarisation, it reflects 52% across c and 55% along c, a contrast of 2 points by the unrounded values.", "Between 0.5 and 5 eV, a small sphere of it in water absorbs with its most prominent peak at 3.76 eV, where its cross-section for each volume is 26 μm² per μm³ and ε is 1.6 + 14i for the polarisation that absorbs most. The sphere's plasmon needs ε₁ near −3.5 and a small ε₂.", "From 3.42 eV to 3.55 eV, ε₁ is negative for one polarisation and positive for another, and that is the widest of several such stretches. But to count as hyperbolic it has to be larger in size than ε₂ in both, and no such range is 0.05 eV wide. Within that stretch it comes nearest at 3.52 eV, where ε is 0.24 + 15i across c and −0.23 + 14i along c.", "The remaining notes are on the crystal's structure and ground state.", "DFT often gives a metal weak moments that the real one lacks, so this one's may not be real."]}, "run_times": {"this_property": ["r²SCAN single point with independent-particle optics (8 atoms, 800 k-points, 400-point k-mesh for the optics, 139 bands, k·p interpolation between the k-points, spin-polarised): 4.3 min on 4 vCPUs (AMD EPYC)."]}}